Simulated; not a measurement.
{"formula": "PbMn2SnO8", "space_group": "Cmmm", "property": "electric field gradients and quadrupole couplings", "method": {"name": "r²SCAN+U (U = 1.7 eV on Mn)", "program": "dft", "known_error": "In our tests on 74 crystals, none a known magnet or with a U, 83 quadrupole couplings lay typically 10% from the measured ones, but small ones can be far off, and in four salts with nearly degenerate d orbitals Fe's Mössbauer splittings were mostly 1.6 to 3 times too large."}, "notes": ["The gradients are for atoms at rest. Vzz is the tensor's principal value of largest size. A coupling is the size of eQVzz/h, for the isotope's tabulated quadrupole moment Q (Stone, IAEA, INDC(NDS)-0833, 2021). A site's number counts its element's sites in the structure's order.", "Spin–orbit coupling is left out, which can move the gradients at and beside Pb and Sn. In our tests it moved some heavy elements' by next to nothing, and Bi's in Bi₂Se₃ by over half.", "We haven't compared a gradient at Pb with measurement, so the known error doesn't cover it.", "The gradients are those of the magnetic state, whose order, uneven filling of the orbitals or slight distortion can give a site a gradient or an asymmetry that the structure's symmetry forbids. Where it makes a site's atoms differ, the largest is given. An NQR line leaves out the hyperfine field of that order, which would split it.", "The remaining notes are on the crystal's structure and ground state.", "In our tests on oxides, the gap in r²SCAN with a U missed measured ones by 0.5 eV on average, and was about as often too wide as too narrow.", "r²SCAN+U can choose the wrong magnetic order, or give one to a crystal that really has none."], "caution": "Some of these results are doubtful; see the notes after them.", "values": {"sites": {"Pb": {"Vzz_1e21_V_per_m2": -10.1, "asymmetry": 0.01}, "Mn": {"Vzz_1e21_V_per_m2": 3.32, "asymmetry": 0.82, "Vzz_axis": "along b", "isotope": "55Mn", "quadrupole_coupling_size_MHz": 26.5, "highest_NQR_line_MHz": 7.21}, "Sn": {"Vzz_1e21_V_per_m2": 6.86, "asymmetry": 0.13}, "O1": {"Vzz_1e21_V_per_m2": -13.0, "asymmetry": 0.12, "isotope": "17O", "quadrupole_coupling_size_MHz": 8.07, "highest_NQR_line_MHz": 2.41}, "O2": {"Vzz_1e21_V_per_m2": -13.0, "asymmetry": 0.04, "isotope": "17O", "quadrupole_coupling_size_MHz": 8.06, "highest_NQR_line_MHz": 2.42}, "O3": {"Vzz_1e21_V_per_m2": -11.4, "asymmetry": 0.44, "isotope": "17O", "quadrupole_coupling_size_MHz": 7.04, "highest_NQR_line_MHz": 2.04}}}, "structure": {"cell": {"a": 6.503, "b": 6.615, "c": 6.215}, "sites": [["Pb", "2a", 0, 0, 0], ["Mn", "4l", 0, 0.5, 0.2541], ["Sn", "2d", 0, 0, 0.5], ["O", "4i", 0, 0.3263, 0], ["O", "4j", 0, 0.3183, 0.5], ["O", "8o", 0.2103, 0, 0.2603]], "relaxed_in": "r²SCAN+U (U = 1.7 eV on Mn)", "starting_structure": "a calculated one from the Open Quantum Materials Database"}, "ground_state": {"method": "r²SCAN+U", "program": "dft", "energy_above_hull_meV_per_atom": 97, "magnetic_order": "antiferromagnetic"}, "notes_on_the_results": {"notes": ["By Löwdin's projections, Mn's d orbitals hold 4.91 electrons, and dxy + dx²−y² − (dxz + dyz)/2 − dz² is −0.05, with z along the axis of Vzz. These counts move charge from anions to cations, so they compare only between sites with like neighbours, and to about 0.03 electron. A positive imbalance makes Vzz more positive, but uneven p orbitals, which aren't counted, often outweigh it.", "Where the asymmetry is near 1, Vzz's sign and axis say little."]}, "run_times": {"this_property": ["r²SCAN+U single point with electric field gradients (24 atoms, 320 k-points, spin-polarised): 68 s on 16 vCPUs (Intel Xeon).", "r²SCAN+U single point (24 atoms, 320 k-points, spin-polarised): 84 s on 16 vCPUs (Intel Xeon).", "Together these used 41 vCPU-minutes."]}}